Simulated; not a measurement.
{"what": "One Ar atom of 50 eV hits TiN(111), with a full layer of O in the places of the next N, and H on one O in three, along the normal, as an ion from a plasma would", "aimed_at": "a point 0.1 Å from the highest Ti atom", "series": "Other records change one of the energy, the projectile, the angle, the aim and the surface.", "method": "Born–Oppenheimer dynamics on r²SCAN forces from plane-wave PAW DFT in VASP, at a cutoff of 400 eV, with the PAW files Ti_sv_GW, N_GW_new, O_GW_new, H_GW and Ar_GW, the Γ point, Gaussian smearing of 0.2 eV and no dipole correction. Our script moved the atoms by velocity Verlet, with a varying time step. The slab was relaxed in r²SCAN, to forces of 0.01 eV/Å, and starts at rest, with no thermal or zero-point motion. The Ar arrives as a neutral atom with 50 eV far from the surface, and stands for an ion that has been neutralised on its way in. The atoms at the slab's back are on weak springs, with friction and a mass of at least 16 daltons, so that they take up the shock as a deep solid would. Atoms over 5.1 Å to the side of the first contact have a weaker friction, which takes up what would have spread sideways, unless the projectile has touched them or they're off their sites. Spin-polarised states are tried as atoms come loose, but only for H and for those with two or more unpaired electrons when free, and not always for fast ones, which can be taken out from 1 Å beyond a bond's length. If a trial's state is lower, and the atom or group that gains the moment is loose, that gets the difference back as motion, having been pulled back by too high a state. Otherwise the difference is lost. Whatever comes clear of the slab is taken out of the cell, and its energy is corrected for the rest of its way by calculating it and the slab apart. The run ends 60 fs after the last atom had 1 eV or was on its way out, or at a limit of time or steps. It goes on for up to 510 fs after the hardest collision while a halogen, or a projectile heavier than He, is driven in and most of the energy is potential, since it may then rebound. If a bond has changed, an atom other than H is over 2 Å from its place, or the slab has gained or lost an atom, it's then relaxed with its back held, which is a sudden quench.", "surface": "The slab was cut from the bulk crystal, with 7 atomic layers, of which 4 are Ti. The lowest 3 are held at the bulk's places. A held layer of O covers its back. The full, ordered layer is an idealised ending. For this impact it was repeated sideways, to 1.75 times the area. The cell is Ti₈₄N₆₃O₄₂H₇, over 162 Å², and 10.3 Å thick. Here only 63 atoms count as its back, and the rest are free.", "known_errors": "This is one trajectory, and no yield or mean. The first collision changes smoothly with the aim and the energy, but what leaves and what damage stays can change wholly with a shift of a few tenths of an Å, as a real surface's vibrations would bring. The surface is undamaged, where one under a plasma is soon disordered. The electrons stay in their ground state, so an ion's neutralisation energy and any heating of the electrons are left out. Along the part of its path that lies no more than 1 Å outside the slab, Lindhard and Scharff's formula puts the projectile's loss to them at 2.2 eV (4% of its energy), which is only a rough guide for so slow an atom. The usual cells' sizes and frictions were tested with the learned potential NEP89 and a ZBL repulsion, on 780 impacts of Ar at 25 to 75 eV on 13 surfaces, against cells of about 800 to 1,500 atoms, which for the amorphous ones were wider but no deeper. The projectile's fate was the same in 97%, and the energy that it kept differed by a mean 0.4% of the impact's. Where either cell lost an atom off its top, both lost as many in about 70%. The counts of broken bonds differed by 28% of their mean. This sort of impact hasn't been checked against measurements.", "depths": "Depths count down from the host's top, which is the highest atom of its own elements in the slab at rest, outside any loose molecule, and are negative above that. Bonds are judged by distance.", "first_atoms_near_the_line_of_flight_in_r²SCAN": [{"atom": "H", "depth_Å": -2.1, "off_the_line_by_Å": 1.71, "bonded_to": "1 O", "its_shortest_bond_Å": 0.97, "Bader_charge_e": 0.72}, {"atom": "O", "depth_Å": -1.13, "off_the_line_by_Å": 1.71, "bonded_to": "3 Ti and 1 H", "its_shortest_bond_Å": 0.97, "Bader_charge_e": -1.42}, {"atom": "O", "depth_Å": -1.02, "off_the_line_by_Å": 1.7, "bonded_to": "3 Ti", "its_shortest_bond_Å": 1.97, "Bader_charge_e": -1.2}, {"atom": "O", "depth_Å": -1.02, "off_the_line_by_Å": 1.76, "bonded_to": "3 Ti", "its_shortest_bond_Å": 1.97, "Bader_charge_e": -1.2}], "outcome_in_r²SCAN": "The Ar is reflected, and keeps 2.63 eV (5.3% of its energy). Nothing else leaves within 341 fs. Once relaxed, atoms of the slab that have moved by over 1 Å: 1 Ti (it began level with the host's top). The furthest move is 1.46 Å. Bonds between its remaining atoms that are broken: 3 Ti–N. New ones: none.", "the_trajectory_in_r²SCAN": {"fs": 341, "steps": 244, "the_projectile's_greatest_depth_Å": -1.13, "its_closest_approaches_Å": {"H": 1.81, "N": 2.89, "O": 1.87, "Ti": 1.37}, "what_came_clear": [{"what": "Ar", "through": "the top", "clear_after_fs": 150, "kinetic_energy_far_away_eV": 2.63, "degrees_from_the_normal": 3, "turned_by_degrees": 177, "cost_of_the_rest_of_its_way_when_taken_out_eV": 0.02}], "greatest_kinetic_energy_of_one_of_the_slab's_atoms_eV": {"Ti": {"in_the_trajectory": 30.16, "from_a_head-on_collision_of_two_free_atoms": 49.59}, "N": {"in_the_trajectory": 7.75, "from_a_head-on_collision_of_two_free_atoms": 38.44}, "O": {"in_the_trajectory": 1.97, "from_a_head-on_collision_of_two_free_atoms": 40.84}, "H": {"in_the_trajectory": 0.44, "from_a_head-on_collision_of_two_free_atoms": 4.8}}, "where_the_energy_is_at_the_end_eV": {"the_motion_of_all_that_left": 2.63, "the_motion_of_all_that_stayed": 12.09, "potential_energy": 16.68, "taken_up_by_friction": 17.92, "lost_by_the_total's_error": 0.68}, "some_steps": {"columns": ["fs", "the projectile's depth, Å", "its kinetic energy, eV", "its nearest atom, Å", "the slab's kinetic energy, eV", "the potential energy, eV"], "rows": [[0.8, -4.52, 50.04, "H 2.96", 0.0, -0.04], [5.0, -3.87, 50.04, "H 2.46", 0.0, -0.03], [9.2, -3.22, 49.6, "H 2.05", 0.0, 0.4], [13.4, -2.58, 47.21, "H 1.82", 0.07, 2.73], [17.7, -1.95, 40.13, "H 1.94", 0.88, 8.97], [23.3, -1.3, 13.06, "Ti 1.39", 8.26, 28.78], [24.3, -1.22, 7.01, "Ti 1.37", 12.79, 30.36], [49.6, -1.63, 1.55, "O 2.86", 22.96, 25.45], [71.6, -2.24, 1.73, "H 2.88", 12.83, 34.36], [92.6, -2.86, 1.94, "H 2.07", 12.36, 32.51], [130.1, -4.12, 2.65, "H 2.44", 14.27, 26.97], [148.1, -4.76, 2.65, "H 3.35", 15.05, 24.85], [189.6, null, null, null, 19.35, 17.76], [310.7, null, null, null, 15.64, 14.82]]}}, "the_hardest_collision": {"about": "The step with the greatest force on the projectile, before anything had left. Its potential energy counts from the slab at rest and the projectile far away, and is a single point in each method on r²SCAN's structures. ", "fs": 24.3, "depth_Å": -1.22, "nearest_atom": "Ti", "distance_Å": 1.37, "r²SCAN_force_eV_per_Å": 85.0, "the_projectile's_kinetic_energy_eV": 7.01, "potential_energy_eV": {"r²SCAN": 30.36, "r²SCAN+rVV10": 30.13, "PBEsol": 28.88, "RPBE": 31.09}, "the_methods'_spread": "2.21 eV, which is 4% of the impact's energy", "potential_energy_in_tests_eV": {"r²SCAN with more k-points": 30.32}}, "afterwards": {"about": "The slab was relaxed in r²SCAN to forces of 0.04 eV/Å, which can leave a few tenths of an eV of strain. The lasting energy is that of this slab, and of each atom or group that was taken out, relaxed and at rest, over the untouched slab's and the free projectile's. The other methods' are single points on r²SCAN's structures. One k-point couples the damage to its periodic images, so each method's value includes -0.02 eV, by which a shifted 2×2 mesh changes r²SCAN's on the same structures.", "lasting_energy_eV (negative is downhill)": {"r²SCAN": 2.31, "r²SCAN+rVV10": 2.38, "PBEsol": 2.58, "RPBE": 2.01}, "methods_on_its_sign": "they agree", "starting_places_with_no_like_atom_within_1_Å": "1 Ti", "the_furthest_moves_of_over_1_Å": ["Ti from -0.09 -0.03 0.00 to -0.02 -0.03 1.46"]}, "starting_structure": {"about": "36 atoms at and beneath the first contact, relaxed in r²SCAN. All places are in Cartesian Å, with x and y from the aim, and z from the host's top. The line of flight crosses x = y = 0 at z = 0.00.", "cell": [[-12.934, 4.481, 0.0], [-10.347, -8.961, 0.0], [0.0, 0.0, 24.3]], "atoms": ["H 1.71 -0.03 2.10", "H -3.46 -0.03 2.10", "O 1.71 -0.03 1.13", "O -3.46 -0.03 1.13", "O -0.88 4.45 1.13", "O -0.88 1.46 1.02", "O -0.88 -1.53 1.02", "O 1.71 2.95 1.02", "O 1.71 -3.02 1.02", "O 4.30 1.46 1.02", "O -3.46 2.95 1.02", "O 4.30 -1.53 1.02", "Ti -0.09 -0.03 0.00", "Ti 0.03 2.88 0.00", "Ti 0.03 -2.95 0.00", "Ti -2.56 1.53 0.00", "Ti -2.56 -1.60 0.00", "Ti 2.61 1.53 0.00", "Ti 2.61 -1.60 0.00", "N 0.85 1.45 -1.20", "N 0.85 -1.52 -1.20", "N -1.75 -0.03 -1.20", "N 3.42 -0.03 -1.20", "N -1.73 2.96 -1.20", "N -1.73 -3.03 -1.20", "N 0.84 4.45 -1.20", "N 3.44 2.96 -1.20", "Ti 1.71 -0.03 -2.40", "Ti -3.46 -0.03 -2.40", "Ti -0.88 1.46 -2.42", "Ti 1.71 -3.02 -2.42", "Ti -0.88 -1.53 -2.42", "Ti 1.71 2.95 -2.42", "N -0.01 -0.03 -3.66", "N -0.02 2.96 -3.66", "N 2.57 1.46 -3.66"]}, "run_times": ["r²SCAN relaxation in VASP (196 atoms): 7,268 s on 32 vCPUs (Intel Xeon).", "single points of a free atom or molecule in VASP, in several spin states (r²SCAN) (1 atoms): 32 s on 16 vCPUs (AMD EPYC).", "a leg of a r²SCAN trajectory in VASP, 7 runs (197 atoms): 12,132 to 12,449 s each on 32 vCPUs (AMD EPYC, Intel Xeon).", "r²SCAN relaxation in VASP, after an impact (196 atoms): 7,764 s on 32 vCPUs (AMD EPYC).", "single points in VASP (r²SCAN, r²SCAN+rVV10, PBEsol, RPBE), 3 runs (196 to 197 atoms): 1,915 to 3,863 s each on 32 vCPUs (AMD EPYC, Intel Xeon).", "single points of a free atom or molecule in VASP, in several spin states (r²SCAN, r²SCAN+rVV10, PBEsol, RPBE) (1 atoms): 54 s on 16 vCPUs (AMD EPYC).", "single point in VASP (r²SCAN), 3 runs (196 to 197 atoms): 4,141 to 5,339 s each on 32 vCPUs (AMD EPYC).", "r²SCAN single point in VASP, with Bader's charges by critic2 (196 atoms): 496 s on 32 vCPUs (AMD EPYC)."]}